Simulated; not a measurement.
{"formula": "LaY2Pd", "space_group": "Pnma", "property": "orbital make-up of the electronic states", "method": {"name": "r²SCAN, with Löwdin's projections of the states", "program": "our DFT code", "known_error": "In our tests on 61 crystals, our DFT code and VASP agreed within 0.05 eV on a centre and 1 point on a share nine times in ten, but another choice of orbitals often changes a share by 10 to 60% of itself, and typically moves a centre by 0.1 eV, or by 0.3 for an early metal's d and 0.7 for a metal's p."}, "notes": ["Our DFT code projects the states on free atoms' orbitals, made orthogonal by Löwdin's method, and our own script averages over energy, so counts and shares are approximate.", "A shell's centre is the mean energy of the middle 80% of its filled states, over all its element's atoms, and its marks are the means around their 10% and 90% points. Its count includes its share of the bonds, so a formally empty shell has one too.", "Energies are from the Fermi level, and states are counted down to −12 eV, or −17 for La 5d and Y 4d. A shell may have gaps between its marks, so its centre is a mean and needn't be a level. Weight in a distant band can pull a mark far out, and the centre too.", "Densities of states are of both spins, and are converged to about 5%, except beside narrow peaks and in dips. Those at the Fermi level are averaged over about 0.1 eV, so beside a steep edge they take in its tail.", "The rest of the states lies in shells that aren't named, such as most elements' outer s, or in no orbital, as between the atoms. Most metals' empty p shells aren't projected on, so their neighbours' counts and shares take in part of that weight.", "The d shells of La and Y are wide enough to take in part of the neighbours' states, so their weight in the filled states and at the Fermi level can be too high.", "The f shell of La is empty in the free atom, so its count is mixed in from other states, and its weight in the filled states and at the Fermi level depends much on the projection."], "caution": "The crystal's structure or ground state is in some doubt; see the notes after the results.", "structure": {"cell": {"a": 7.18, "b": 10.163, "c": 6.563}, "sites": [["La", "4c", 0.0341, 0.25, 0.137], ["Y", "8d", 0.1718, 0.0642, 0.6749], ["Pd", "4c", 0.3839, 0.25, 0.9275]], "relaxed_in": "r²SCAN", "starting_structure": "a calculated one from the Alexandria database"}, "values": {"filled_shells": {"La 5d": {"electrons_per_atom": 2.3, "centre_eV": -1.36, "lower_mark_eV": -3.7, "upper_mark_eV": -0.2}, "La 4f": {"electrons_per_atom": 0.1, "centre_eV": -1.53, "lower_mark_eV": -3.8, "upper_mark_eV": -0.2}, "Y 4d": {"electrons_per_atom": 1.9, "centre_eV": -1.28, "lower_mark_eV": -3.6, "upper_mark_eV": -0.2}, "Pd 4d": {"electrons_per_atom": 9.2, "centre_eV": -3.69, "lower_mark_eV": -4.0, "upper_mark_eV": -3.3}}, "states_at_the_fermi_level_per_eV_per_atom": 0.72, "mean_states_per_eV_per_atom_in_ranges_from_the_fermi_level": {"−1.5 to 0 eV": 0.86, "−0.3 to 0 eV": 1.0, "0 to 0.3 eV": 0.97, "0 to 1.5 eV": 1.32}, "shares_at_the_fermi_level_percent": {"Y 4d": 49, "La 5d": 29, "La 4f": 3, "Pd 4d": 3, "the rest": 16}, "states_at_the_fermi_level_per_eV_per_atom_of_its_element": {"La 5d": 0.84, "La 4f": 0.083, "Y 4d": 0.71, "Pd 4d": 0.079}}, "ground_state": {"method": "r²SCAN", "program": "our DFT code", "energy_above_hull_meV_per_atom": 12, "magnetic_order": "ferromagnetic", "kind_of_order_is_decided_in_this_method": false}, "notes_on_the_results": {"notes": ["Within 1.5 eV of the Fermi level the density of states, per eV and atom and averaged over about 0.1 eV, is highest (1.74) at +1.30 eV. Within 1.5 eV of the Fermi level it is lowest (0.64) at the lower end of that range.", "The remaining notes are on the crystal's structure and ground state.", "DFT often gives a metal weak moments that the real one lacks, so this one's may not be real."]}, "run_times": {"this_property": ["Our DFT code, r²SCAN single point with density of states (16 atoms, 120 k-points, 630-point k-mesh for the density of states, spin-polarised): 2.8 min on 16 vCPUs (AMD EPYC)."]}}